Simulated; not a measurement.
{"material": "amorphous SiO₂/largely crystalline HfO₂ with an oxide layer of 50% Ce and 50% Nb", "family": "dipole layers between amorphous silica and largely crystalline hafnia", "design": {"dopant": "Nb", "codopant": "Ce", "share": 50}, "added_cations_1e14_per_cm2": {"Ce": 3.63, "Nb": 3.63}, "method": "Learned potentials made this structure. NEP89 quenched the two films, and PET-MAD relaxed them, and then, with every mass set to 25 u, melted the middle of the stack at 5000 K, held it at 3200 K for 4.5 ps, cooled it to 1400 K in 9 ps and then to 100 K, and relaxed it. r²SCAN at 500 eV (PAW, Γ point, dipole correction) then relaxed it for up to 12 steps, towards 0.12 eV/Å. Atoms tagged 0 stayed where the potentials put them, and those tagged 2 moved as one body. The undoped stacks' and crystalline oxides' values were calculated beforehand in the DFT code, with the same PAW files. A threshold shift is the vacuum step of a blank, which is the same stack with a layer of HfO₂, less this stack's.", "check_against_measurements": "This method missed its check: for six elements, differences between mean shifts were 0.32 V off, where 0.25 was allowed and predicting no change gives 0.44. That supports a large change's direction, and not its size. The other quantities are unchecked. No measured shift was compared for Ce. No measured shift was compared for Nb.", "limits": "There is no silicon channel, gate metal or fixed charge, and the layer was put at the interface by hand. The potentials have no explicit long-range electrostatics. PET-MAD's energies favour large dipoles more than r²SCAN's do, so it probably exaggerates differences between layers. The slab's free faces can set its gap. The melt's height is fixed by an assumed volume for each oxide, which the added thickness mostly repeats.", "note": "This is one small glass. Its step scatters from glass to glass by 0.6 to 1.2 V, depending on the layer, so only the mean of many is a prediction. A state's shares are as the DFT code divides it among the atoms, and another division would give other shares.", "zero_of_the_shifts": "The blank only adds HfO₂ to HfO₂, which should shift nothing, yet its vacuum step lies 0.26 ± 0.05 V from that of the stack with no layer, for an unknown cause. So the zero of these shifts is unsure by about that much, and those from the blank were mostly more negative than the measured ones.", "threshold_shift_of_all_cells_V": {"mean": -0.477, "standard_error": 0.052, "cells": 123, "mean_from_the_stack_with_no_layer": -0.204}, "r2SCAN": {"vacuum_step_hafnia_less_silica_eV": -1.991, "slab_gap_eV": 1.659, "highest_filled_state_shares": {"O": 0.93, "Si": 0.01, "Hf": 0.03, "Ce": 0.03, "Nb": 0.02}, "lowest_empty_state_shares": {"O": 0.04, "Si": 0.0, "Hf": 0.0, "Ce": 0.95, "Nb": 0.0}, "threshold_shift_V": 0.373, "largest_force_left_eV_per_angstrom": 0.12, "dopants": {"Ce": {"effective_coordination_number": 6.07, "oxygen_bond_angstrom": 2.274, "share_of_its_oxygens_on_Si": 0.25, "share_of_its_oxygens_on_Hf": 0.7}, "Nb": {"effective_coordination_number": 5.41, "oxygen_bond_angstrom": 1.97, "share_of_its_oxygens_on_Si": 0.26, "share_of_its_oxygens_on_Hf": 0.58}}, "Si_O_Si_bridges": 42, "oxygens_on_one_Si": 13, "O_O_bonds": 0}, "structure_from_the_learned_potentials": {"cell_angstrom": [10.5, 10.5, 30.0], "elements": "O O O O O O Si Si O Si Si O Si Si O O O Si O O O O O Si O Si O O O O O O Si O O Si Si Si O Si O O O O Si O O O Si O O Si Si Si O Si O O O Si O Si O O O Si O O O Si O O O Hf O Hf O O Hf O O O O O Hf Hf O O O O O O Hf O Hf O O O O Hf O O O O O O Hf Hf Hf Hf O O Hf O O O Hf Hf O O O Hf O O O Hf Hf Hf O Hf O O O Hf Hf O O Hf O O O O O Hf O O O Ce O Nb O Nb O O O Ce O O O O Nb Ce Nb Ce O O O O O O", "tags": "01001011010111000000111110000110010111011001010100001110001000111111111121122112221212221211211211112221111212112222212221212222212112111211211111111111111111111111111111", "positions_angstrom": [[6.141, 8.973, 7.533], [0.784, 6.442, 12.273], [9.391, 1.949, 9.293], [10.166, 5.298, 6.487], [0.736, 7.697, 10.063], [6.963, 2.756, 8.646], [8.348, 3.196, 9.42], [4.269, 0.326, 12.94], [1.742, 6.793, 5.715], [4.282, 8.644, 10.711], [8.683, 5.002, 7.093], [8.796, 0.122, 11.372], [7.586, 4.627, 11.887], [4.086, 4.185, 16.027], [5.403, 3.307, 6.688], [3.148, 7.397, 7.892], [1.824, 9.548, 8.216], [3.17, 6.574, 6.487], [3.683, 3.306, 8.666], [4.172, 9.455, 9.283], [6.643, 9.138, 17.276], [8.808, 5.448, 12.575], [9.189, 8.136, 12.473], [3.117, 4.121, 10.071], [2.973, 7.783, 11.229], [0.199, 6.823, 6.238], [8.494, 9.266, 6.809], [4.538, 7.1, 5.759], [6.724, 8.22, 5.238], [2.351, 3.006, 10.935], [1.175, 3.173, 13.394], [7.877, 6.436, 6.872], [0.592, 8.653, 8.803], [2.104, 5.44, 10.077], [10.077, 9.801, 9.287], [9.025, 0.391, 9.789], [1.71, 6.786, 10.946], [8.802, 9.714, 12.719], [7.638, 0.006, 9.048], [9.794, 6.706, 12.955], [6.476, 4.093, 12.946], [3.407, 5.007, 6.739], [8.854, 4.558, 8.667], [4.67, 5.666, 16.393], [5.357, 8.448, 6.176], [6.922, 5.59, 10.776], [4.016, 9.436, 6.518], [9.321, 1.124, 16.751], [8.147, 7.855, 6.027], [7.968, 3.675, 6.408], [6.979, 1.038, 6.7], [7.304, 10.127, 7.521], [2.494, 2.772, 12.546], [5.48, 5.838, 10.121], [2.554, 4.604, 15.605], [4.506, 4.257, 7.655], [0.11, 7.644, 7.64], [5.345, 5.358, 8.568], [9.91, 6.56, 14.593], [3.329, 9.028, 7.967], [9.567, 7.525, 5.259], [6.842, 2.643, 7.036], [8.168, 3.392, 11.012], [0.032, 8.692, 17.066], [4.785, 9.806, 11.728], [8.171, 2.18, 16.217], [4.42, 4.808, 10.79], [3.734, 3.721, 13.012], [5.303, 7.421, 10.375], [5.212, 3.164, 13.408], [4.866, 0.044, 14.544], [2.898, 1.234, 12.76], [10.493, 3.473, 24.76], [3.352, 9.343, 19.021], [1.896, 2.775, 19.151], [10.491, 10.164, 23.235], [5.241, 9.045, 22.947], [3.47, 2.444, 21.172], [5.326, 6.509, 20.597], [5.24, 6.323, 22.748], [5.242, 3.794, 22.938], [6.989, 3.474, 24.758], [3.634, 1.061, 19.077], [8.741, 9.049, 22.942], [5.037, 1.015, 20.651], [6.991, 4.912, 23.228], [10.494, 6.28, 24.7], [10.489, 1.03, 24.712], [8.389, 2.742, 19.72], [1.74, 9.044, 22.943], [0.006, 5.176, 20.99], [3.562, 5.192, 21.113], [1.74, 7.571, 24.332], [3.325, 10.264, 21.121], [3.725, 3.727, 19.596], [8.742, 3.798, 22.946], [8.705, 10.262, 19.155], [3.658, 7.69, 20.509], [8.797, 7.781, 18.766], [10.12, 10.185, 15.687], [5.249, 1.072, 22.751], [8.741, 6.326, 22.745], [3.488, 8.72, 24.762], [7.012, 0.214, 21.038], [1.705, 7.943, 18.98], [8.897, 3.124, 15.117], [7.003, 4.0, 19.006], [1.741, 2.324, 24.336], [8.769, 6.508, 20.574], [5.24, 7.573, 24.335], [7.178, 7.932, 20.871], [3.904, 3.339, 17.423], [10.493, 4.91, 23.229], [3.492, 6.277, 24.704], [1.746, 6.321, 22.746], [10.489, 8.721, 24.759], [3.491, 10.158, 23.234], [9.205, 7.167, 16.528], [6.99, 6.28, 24.703], [6.991, 8.722, 24.76], [8.742, 1.078, 22.751], [1.848, 1.265, 20.621], [1.743, 3.791, 22.942], [5.338, 9.768, 19.478], [3.492, 3.471, 24.759], [3.492, 4.91, 23.229], [8.74, 7.576, 24.33], [5.243, 2.326, 24.333], [3.494, 1.029, 24.703], [8.911, 1.128, 20.691], [1.737, 1.071, 22.754], [7.406, 3.127, 17.276], [8.672, 5.224, 18.99], [6.991, 10.164, 23.236], [10.455, 9.043, 19.247], [10.496, 7.662, 20.753], [0.037, 10.32, 21.052], [8.742, 2.326, 24.337], [7.03, 5.22, 21.035], [3.922, 7.758, 17.76], [6.996, 1.031, 24.711], [5.633, 2.712, 19.8], [7.35, 6.428, 16.557], [1.869, 6.61, 20.622], [3.091, 9.5, 13.441], [7.298, 9.731, 13.438], [5.065, 3.339, 15.055], [2.403, 1.534, 17.259], [2.313, 7.72, 15.399], [7.111, 9.085, 19.28], [5.198, 5.11, 19.102], [6.634, 9.8, 15.21], [7.105, 1.058, 15.624], [5.242, 8.286, 15.387], [2.065, 5.292, 19.064], [10.467, 3.879, 19.094], [8.467, 8.886, 15.548], [1.437, 0.012, 18.886], [6.163, 7.343, 18.848], [0.097, 2.334, 20.754], [5.687, 7.227, 16.943], [2.224, 6.482, 17.12], [3.172, 9.341, 15.226], [0.296, 4.111, 15.072], [1.622, 0.08, 15.556], [9.84, 10.38, 13.752], [5.361, 1.667, 12.815], [0.713, 2.956, 16.876], [0.103, 5.715, 16.998], [3.599, 10.152, 17.041]]}, "structure_after_r2SCAN": {"cell_angstrom": [10.5, 10.5, 30.0], "elements": "O O O O O O Si Si O Si Si O Si Si O O O Si O O O O O Si O Si O O O O O O Si O O Si Si Si O Si O O O O Si O O O Si O O Si Si Si O Si O O O Si O Si O O O Si O O O Si O O O Hf O Hf O O Hf O O O O O Hf Hf O O O O O O Hf O Hf O O O O Hf O O O O O O Hf Hf Hf Hf O O Hf O O O Hf Hf O O O Hf O O O Hf Hf Hf O Hf O O O Hf Hf O O Hf O O O O O Hf O O O Ce O Nb O Nb O O O Ce O O O O Nb Ce Nb Ce O O O O O O", "tags": "01001011010111000000111110000110010111011001010100001110001000111111111121122112221212221211211211112221111212112222212221212222212112111211211111111111111111111111111111", "positions_angstrom": [[6.141, 8.973, 7.533], [1.0, 6.301, 12.202], [9.391, 1.949, 9.293], [10.166, 5.298, 6.487], [0.832, 7.693, 10.052], [6.963, 2.756, 8.646], [8.358, 3.19, 9.399], [4.627, 0.13, 12.908], [1.742, 6.793, 5.715], [4.414, 8.576, 10.639], [8.683, 5.002, 7.093], [8.911, 0.081, 11.383], [7.727, 4.595, 11.878], [4.554, 3.854, 16.03], [5.403, 3.307, 6.688], [3.148, 7.397, 7.892], [1.824, 9.548, 8.216], [3.17, 6.574, 6.487], [3.683, 3.306, 8.666], [4.172, 9.455, 9.283], [7.162, 8.778, 17.235], [8.959, 5.434, 12.504], [9.528, 8.057, 12.432], [3.181, 4.087, 10.073], [3.115, 7.701, 11.155], [0.199, 6.823, 6.238], [8.494, 9.266, 6.809], [4.538, 7.1, 5.759], [6.724, 8.22, 5.238], [2.506, 2.953, 10.991], [1.564, 2.915, 13.484], [7.877, 6.436, 6.872], [0.592, 8.653, 8.803], [2.164, 5.38, 9.985], [10.077, 9.801, 9.287], [9.034, 0.389, 9.785], [1.836, 6.738, 10.853], [9.102, 9.618, 12.673], [7.638, 0.006, 9.048], [10.042, 6.587, 12.899], [6.737, 3.981, 13.005], [3.407, 5.007, 6.739], [8.854, 4.558, 8.667], [5.158, 5.332, 16.35], [5.357, 8.448, 6.176], [6.963, 5.528, 10.816], [4.016, 9.436, 6.518], [9.738, 0.852, 16.672], [8.147, 7.855, 6.027], [7.968, 3.675, 6.408], [6.979, 1.038, 6.7], [7.304, 10.127, 7.521], [2.833, 2.577, 12.535], [5.543, 5.792, 10.118], [3.009, 4.247, 15.643], [4.506, 4.257, 7.655], [0.11, 7.644, 7.64], [5.345, 5.358, 8.568], [10.246, 6.361, 14.517], [3.329, 9.028, 7.967], [9.567, 7.525, 5.259], [6.842, 2.643, 7.036], [8.258, 3.362, 10.994], [0.491, 8.449, 16.998], [5.066, 9.642, 11.671], [8.575, 1.897, 16.148], [4.463, 4.798, 10.811], [4.092, 3.491, 13.0], [5.436, 7.386, 10.26], [5.564, 2.93, 13.39], [5.224, -0.232, 14.503], [3.259, 1.038, 12.685], [11.085, 3.041, 24.694], [3.912, 8.987, 18.942], [2.471, 2.395, 19.14], [11.083, 9.731, 23.169], [5.834, 8.613, 22.881], [4.056, 2.026, 21.14], [5.89, 6.118, 20.537], [5.833, 5.891, 22.682], [5.834, 3.361, 22.872], [7.581, 3.042, 24.691], [4.217, 0.7, 19.011], [9.333, 8.616, 22.876], [5.615, 0.617, 20.589], [7.583, 4.48, 23.162], [11.086, 5.847, 24.634], [11.081, 0.598, 24.646], [8.961, 2.327, 19.634], [2.332, 8.611, 22.877], [0.589, 4.776, 20.939], [4.13, 4.785, 21.054], [2.332, 7.139, 24.266], [3.898, 9.854, 21.042], [4.308, 3.319, 19.565], [9.334, 3.366, 22.88], [9.265, 9.885, 19.081], [4.226, 7.28, 20.427], [9.339, 7.405, 18.72], [10.548, 9.95, 15.599], [5.841, 0.64, 22.685], [9.333, 5.894, 22.679], [4.08, 8.287, 24.696], [7.595, -0.23, 20.962], [2.261, 7.578, 18.904], [9.305, 2.856, 15.064], [7.57, 3.632, 19.007], [2.333, 1.892, 24.27], [9.354, 6.109, 20.518], [5.833, 7.14, 24.268], [7.744, 7.528, 20.83], [4.419, 2.992, 17.415], [11.085, 4.478, 23.162], [4.084, 5.844, 24.638], [2.338, 5.888, 22.68], [11.082, 8.288, 24.693], [4.083, 9.725, 23.168], [9.677, 6.939, 16.449], [7.582, 5.848, 24.637], [7.584, 8.289, 24.694], [9.334, 0.646, 22.685], [2.418, 0.871, 20.581], [2.335, 3.359, 22.876], [5.893, 9.385, 19.414], [4.085, 3.039, 24.693], [4.084, 4.477, 23.163], [9.332, 7.144, 24.264], [5.835, 1.894, 24.267], [4.086, 0.597, 24.637], [9.486, 0.73, 20.63], [2.329, 0.639, 22.688], [7.856, 2.84, 17.232], [9.264, 4.834, 18.94], [7.584, 9.731, 23.17], [11.015, 8.67, 19.168], [11.068, 7.264, 20.673], [0.606, 9.905, 20.982], [9.334, 1.893, 24.271], [7.61, 4.813, 20.972], [4.468, 7.419, 17.699], [7.588, 0.599, 24.645], [6.206, 2.321, 19.768], [7.862, 6.106, 16.468], [2.437, 6.221, 20.562], [3.41, 9.286, 13.406], [7.624, 9.512, 13.43], [5.449, 2.971, 15.035], [2.917, 1.2, 17.222], [2.788, 7.371, 15.357], [7.672, 8.702, 19.257], [5.761, 4.722, 19.054], [7.037, 9.521, 15.198], [7.465, 0.794, 15.622], [5.72, 7.982, 15.333], [2.609, 4.927, 18.995], [11.033, 3.471, 19.051], [8.913, 8.663, 15.476], [1.994, -0.346, 18.825], [6.72, 6.958, 18.792], [0.66, 1.924, 20.716], [6.213, 6.893, 16.886], [2.753, 6.133, 17.085], [3.602, 9.026, 15.161], [0.68, 3.875, 15.102], [2.07, -0.202, 15.552], [10.157, 10.285, 13.697], [5.736, 1.446, 12.79], [1.16, 2.666, 16.93], [0.602, 5.489, 16.87], [4.103, 9.815, 16.966]]}, "run_times": ["melt and quench of 2 cells with the learned potential PET-MAD, 64 runs (170 atoms): 2,594 to 6,460 s each on 4 vCPUs (AMD EPYC, Intel Xeon).", "r²SCAN relaxation, 128 runs (170 atoms): 470 to 13,228 s each on 16 vCPUs (AMD EPYC, Intel Xeon).", "HSE06 single point, 4 runs (170 atoms): 803 to 1,091 s each on 16 vCPUs (AMD EPYC)."]}